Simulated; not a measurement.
{"formula": "KUH2Br8", "space_group": "P-1", "property": "orbital make-up of the electronic states", "method": {"name": "r²SCAN+rVV10, with Löwdin's projections of the states", "program": "our DFT code", "known_error": "In our tests on 61 crystals, our DFT code and VASP agreed within 0.05 eV on a centre and 1 point on a share nine times in ten, but another choice of orbitals often changes a share by 10 to 60% of itself, and typically moves a centre by 0.1 eV, or by 0.3 for an early metal's d and 0.7 for a metal's p."}, "notes": ["Our DFT code projects the states on free atoms' orbitals, made orthogonal by Löwdin's method, and our own script averages over energy, so counts and shares are approximate.", "A shell's centre is the mean energy of the middle 80% of its filled states, over all its element's atoms, and its marks are the means around their 10% and 90% points. Its count includes its share of the bonds, so a formally empty shell has one too.", "Energies are from the valence-band top, and states are counted down to −12 eV, or −17 for K 3p, U 6d and Br 4p. A shell may have gaps between its marks, so its centre is a mean and needn't be a level. Weight in a distant band can pull a mark far out, and the centre too.", "In reality the 5f states of U are much changed by spin–orbit coupling and by correlation, which are left out, so their figures are only a rough guide.", "The shares of the highest filled and the lowest empty state are means over any states that are degenerate with them. Those within 0.3 eV can differ, since a flatter band nearby can outweigh that state.", "The rest of the states lies in shells that aren't named, such as most elements' outer s, or in no orbital, as between the atoms. Most metals' empty p shells aren't projected on, so their neighbours' counts and shares take in part of that weight.", "The d shell of U is wide enough to take in part of the neighbours' states, so its weight in the filled states can be too high.", "These states are calculated without spin–orbit coupling, which would split Br 4p.", "The remaining notes are on the crystal's structure and ground state.", "A partly filled 5f shell has several states in r²SCAN, and a calculation can end in one that is up to 0.1 eV per atom above the lowest, with another gap and another ranking of the magnetic orders.", "The ground state's moments on uranium are the spins alone, without the orbital moments that spin–orbit coupling brings. The real moments on uranium, and their order, may be quite different, or they may vanish.", "r²SCAN puts the filled 5f levels of uranium too high and the empty ones too low, so the real gap may be much wider than r²SCAN's, as it was by 1.5 to 2 eV in our tests of three dioxides.", "With spin–orbit coupling a gap in r²SCAN+rVV10 is usually too narrow, so it needn't be nearer the real one than the gap without.", "r²SCAN+rVV10 can choose the wrong magnetic order, or give one to a crystal that really has none."], "values": {"filled_shells": {"K 3p": {"electrons_per_atom": 6.0, "centre_eV": -12.41, "lower_mark_eV": -12.4, "upper_mark_eV": -12.4}, "U 6d": {"electrons_per_atom": 2.5, "centre_eV": null, "lower_mark_eV": null, "upper_mark_eV": -1.8}, "U 5f": {"electrons_per_atom": 2.8, "centre_eV": -0.86, "lower_mark_eV": -1.8, "upper_mark_eV": 0.0}, "H 1s": {"electrons_per_atom": 0.5, "centre_eV": -5.1, "lower_mark_eV": -5.3, "upper_mark_eV": -4.7}, "Br 4p": {"electrons_per_atom": 5.2, "centre_eV": -1.69, "lower_mark_eV": -3.4, "upper_mark_eV": -0.7}}, "shares_within_0.3_eV_of_the_valence_band_top_percent": {"U 5f": 99}, "shares_within_0.3_eV_of_the_conduction_band_bottom_percent": {"U 5f": 81, "Br 4p": 17, "the rest": 1}, "shares_of_the_highest_filled_state_percent": {"U 5f": 99}, "shares_of_the_lowest_empty_state_percent": {"U 5f": 74, "Br 4p": 23, "the rest": 3}}, "structure": {"cell": {"a": 6.703, "b": 7.063, "c": 9.163, "alpha": 113.27, "beta": 93.62, "gamma": 103.69}, "sites": [["K", "1a", 0, 0, 0], ["U", "1b", 0, 0, 0.5], ["H", "2i", 0.4594, 0.5383, 0.8026], ["Br", "2i", 0.0617, 0.7192, 0.2176], ["Br", "2i", 0.1395, 0.7872, 0.6515], ["Br", "2i", 0.3891, 0.2538, 0.5491], ["Br", "2i", 0.5065, 0.7328, 0.951]], "relaxed_in": "r²SCAN+rVV10", "starting_structure": "a calculated one from the Alexandria database"}, "ground_state": {"method": "r²SCAN+rVV10", "program": "our DFT code", "energy_above_hull_meV_per_atom": 3, "magnetic_order": "antiferromagnetic"}, "notes_on_the_results": {"notes": ["Part of U 6d lies far down, among the s bands, which pull its lower mark down to −14.0 eV, and can pull its centre too, which comes out at −4.27 eV, so neither is given as a value.", "The highest energy at which K 3p holds most of the states is −12.35 eV, and the next band begins 7.00 eV above that."]}, "run_times": {"this_property": ["Our DFT code, r²SCAN+rVV10 single point with density of states (24 atoms, 36 k-points, 240-point k-mesh for the density of states, spin-polarised): 8.2 min on 16 vCPUs (Intel Xeon)."]}}